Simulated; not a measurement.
{"formula": "Nb2Te", "space_group": "P4/nmm", "property": "one free layer's structure and bands, and the energy to peel it off the crystal", "method": {"name": "r²SCAN+rVV10", "program": "our DFT code", "known_error": "Layers with moments or a Hubbard U are all but untested against measurement, and in our tests of r²SCAN+rVV10 on others its exfoliation energies lay within the wide scatter of measurements for three crystals and 35% under the one measurement for a fourth, and of gapless layers only graphene has been compared, whose work function it put 0.3 eV too low."}, "notes": ["The layer's values leave out spin–orbit coupling.", "r²SCAN can give a metal moments that the real one lacks, so the layer's may be false, and so may the bands that it has with them.", "The shortest contact between the crystal's layers is Te–Te.", "The layer was relaxed with about 14 Å of vacuum between its images, keeping its symmetry, and wasn't tested for distortions or unstable vibrations. Its cell is converged to about 0.3% by its stress, with any steps made between relaxations in fixed cells.", "The space group and the ground state are the bulk crystal's, as are the sizes of the errors in the later notes, though their warnings about the method hold for the layer too."], "caution": "Some of these results are doubtful; see the notes after them.", "structure": {"free_layer": {"layer_group_in_its_standard_setting": "p4/nmm", "cell": {"a": 3.48, "b": 3.48, "gamma": 90.0}, "columns": ["element", "x", "y", "height_Å", "moment_within_its_sphere_μB"], "atoms": [["Nb", 0.0, 0.0, -2.326, 0.15], ["Nb", 0.5, 0.5, -0.757, 0.0], ["Nb", 0.0, 0.0, 0.757, 0.0], ["Nb", 0.5, 0.5, 2.326, 0.15], ["Te", 0.5, 0.5, -3.785, -0.01], ["Te", 0.0, 0.0, 3.785, -0.01]], "relaxed_in": "r²SCAN+rVV10"}, "bulk_crystal": {"origin_choice": 2, "cell": {"a": 3.48, "c": 10.699}, "sites": [["Nb", "2c", 0.25, 0.25, 0.0704], ["Nb", "2c", 0.25, 0.25, 0.7825], ["Te", "2c", 0.25, 0.25, 0.3528]], "relaxed_in": "r²SCAN+rVV10", "starting_structure": "a calculated one, made by putting other elements into a structure from the Materials Project or the Crystallography Open Database and relaxing it with the learned potential PET-OMat"}}, "values": {"exfoliation_energy_meV_per_Å2": 31.9, "exfoliation_energy_meV_per_atom": 64, "layer_band_gap_eV": 0.0, "layer_states_at_fermi_level_per_eV_per_atom": 0.68, "layer_work_function_eV": 3.92, "layer_magnetic_order": "ferromagnetic", "layer_net_moment_μB_per_formula_unit": 0.19, "layer_thickness_between_outermost_nuclei_Å": 7.57, "layer_strain_when_freed_percent": 0.0, "layer_spacing_in_the_crystal_Å": 10.7, "shortest_contact_between_layers_Å": 4.0}, "ground_state": {"method": "r²SCAN+rVV10", "program": "our DFT code", "energy_above_hull_meV_per_atom": 3, "magnetic_order": "none"}, "notes_on_the_results": {"notes": ["Unlike the crystal, the free layer has moments, from a start with parallel spins, which alone was tried.", "The remaining notes are on the crystal's structure and ground state.", "An estimate puts this formula's other structure higher. It rests on a stored DFT result in VASP's r²SCAN+rVV10, shifted by a fit to the scale of our DFT code's r²SCAN+rVV10. Only the shift depends on a structure that a learned potential relaxed."]}, "run_times": {"this_property": ["Our DFT code, r²SCAN+rVV10 single point, 2 runs (6 atoms, 1,792 k-points): 7 to 16 s each on 16 vCPUs.", "Our DFT code, r²SCAN+rVV10 single point, 4 runs (6 atoms, 256 k-points, cell with vacuum): from 14 s to 30 s (spin-polarised) on 4 vCPUs (Intel Xeon), summing to 1.7 min.", "Our DFT code, r²SCAN+rVV10 relaxation in a fixed cell, 2 runs (6 atoms, 256 k-points, spin-polarised, cell with vacuum, 4 steps): 10 to 13 s each on 16 vCPUs (AMD EPYC).", "Our DFT code, r²SCAN+rVV10 single point with band energies (6 atoms, 256 k-points, bands at 100 k-points, spin-polarised, cell with vacuum): 17 s on 16 vCPUs (AMD EPYC).", "Together these used 24 vCPU-minutes."]}}